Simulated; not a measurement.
{"formula": "RbNiTc2O8", "space_group": "C2/m", "property": "plasma frequency and Fermi velocity", "method": {"name": "r²SCAN+U (U = 2.4 eV on Ni)", "program": "The DFT code and BoltzTraP2 26.3.1", "known_error": "In our tests on 28 metals, its plasma frequencies missed the measured ones by 13% in the median and were mostly too high, most of all in the magnets Fe and FeSn, at 1.7 and 2.6 times the measured."}, "notes": ["BoltzTraP2 interpolated the bands from 2130 irreducible k-points. The sums over the Fermi surface are at 300 K, without spin–orbit coupling. The plasma frequency is Drude's, unscreened. All electrons are taken to have one mean free path λ, which isn't calculated. Correlations that make electrons heavier are left out.", "These figures depend on the U, and this method can leave a real Mott insulator metallic.", "These are the figures of the magnetic order that is given, and can change much with that order.", "The remaining notes are on the crystal's structure and ground state.", "r²SCAN+U can choose the wrong magnetic order, or give one to a crystal that really has none."], "caution": "Some of these results are doubtful; see the notes after them.", "structure": {"cell": {"a": 8.812, "b": 5.707, "c": 8.107, "beta": 96.89}, "sites": [["Rb", "2a", 0, 0, 0], ["Ni", "2c", 0, 0, 0.5], ["Tc", "4i", 0.3814, 0, 0.701], ["O", "4i", 0.2279, 0, 0.5456], ["O", "4i", 0.3164, 0, 0.8923], ["O", "8j", 0.0077, 0.2496, 0.3195]], "relaxed_in": "r²SCAN+U (U = 2.4 eV on Ni)", "starting_structure": "a calculated one from the Alexandria database"}, "values": {"plasma_frequency_eV": 0.55, "rms_fermi_velocity_1e5_m_per_s": 0.96, "resistivity_times_mean_free_path_1e-16_ohm_m2": 170, "lowest_plasma_frequency_eV": 0.17, "highest_plasma_frequency_eV": 0.8, "resistivity_times_mean_free_path_along_best_axis_1e-16_ohm_m2": 84.7, "resistivity_times_mean_free_path_along_worst_axis_1e-16_ohm_m2": null, "spin_polarisation_of_current_percent": -100}, "ground_state": {"method": "r²SCAN+U", "program": "dft", "energy_above_hull_meV_per_atom": 60, "magnetic_order": "ferromagnetic", "kind_of_order_is_decided_in_this_method": false}, "notes_on_the_results": {"notes": ["The plasma frequency is 0.80 eV along b, 0.47 at 2° from a and 0.17 at 2° from the normal to the ab plane, with a root mean square of 0.55.", "The resistivity times λ is 84.7 × 10⁻¹⁶ Ω m² along b, 198 along a and 1300 normal to the ab plane, with a harmonic mean of 170. A product of over 999 isn't given as a value, since it is only rough, and the k-mesh's noise can make it far too low.", "The mean plasma frequency is 0.00 eV for the majority spin and 0.55 eV for the minority spin, which add in squares. In these sums the two spins have 0.00 and 0.21 states per eV and atom. With one relaxation time, the current's spin polarisation is 100%, in favour of the minority spin.", "A plasma frequency under 0.2 eV may be mostly the k-mesh's noise.", "The remaining notes are on the crystal's structure and ground state.", "The magnetic order is undecided, since the lowest states are too close to rank with confidence.", "The ground state's Fermi level lies about 0.3 eV above a gap of about 2.5 eV, with 1 electron between them for every 12 atoms.", "The crystal comes out as a metal with its U, which suits insulators: a U favours moments, and an order of charges or orbitals that would open a gap can be missed."]}, "run_times": {"this_property": ["r²SCAN+U single point with band energies, 9 runs (12 atoms, 576 k-points, spin-polarised): from 38 s (bands at 771 k-points) to 1.8 min (bands at 320 k-points) on 16 vCPUs, summing to 9.0 min.", "BoltzTraP2, band interpolation and Boltzmann transport, 4 runs (12 atoms, 6 bands): from 3 s (771 irreducible k-points) to 14 s (2,130 irreducible k-points) on 4 vCPUs (AMD EPYC), summing to 26 s.", "Together these used 2.4 vCPU-hours."]}}